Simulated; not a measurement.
{"formula": "Ba4SrAu", "space_group": "P2_1/m", "property": "Mössbauer parameters", "of": {"nucleus": "197Au"}, "method": {"name": "r²SCAN", "program": "dft", "known_error": "Those of linear gold(I) were 11 to 38% too small, and those of square-planar gold(III) up to 1.9 mm/s off, most of all where the measured one is near zero. These runs use the DFT code's usual PAW data, as the ground state did."}, "notes": ["The hyperfine field rests on the calculated magnetic order, leaves out its orbital and dipolar parts, which can be as large, and isn't given as a value. It has hardly been tested at this nucleus, and may be several times off.", "Spin–orbit coupling is left out, which can move the gradients at and beside Au. In our tests it moved some heavy elements' by next to nothing, and Bi's in Bi₂Se₃ by over half.", "The gradients are those of the magnetic state, whose order, uneven filling of the orbitals or slight distortion can give a site a gradient or an asymmetry that the structure's symmetry forbids.", "A range runs over a site's atoms, which the magnetic state makes differ.", "The line was fitted to shifts from −1.47 to +2.45 mm/s, so one outside that range may be further off.", "The remaining notes are on the crystal's structure and ground state.", "r²SCAN can give a metal moments that are too large, or that the real one lacks, and can choose the wrong order."], "caution": "The crystal's structure or ground state is in some doubt; see the notes after the results.", "values": {"sites": {"Au": {"isomer_shift_mm_per_s": null, "quadrupole_splitting_mm_per_s": {"from": -1.61, "to": 1.49}, "Vzz_1e21_V_per_m2": {"from": -14.2, "to": 13.9}, "asymmetry": {"from": 0.3, "to": 0.67}, "contact_hyperfine_field_T": null}}}, "structure": {"cell": {"a": 7.227, "b": 8.713, "c": 10.533, "beta": 101.58}, "sites": [["Ba", "2e", 0.0954, 0.25, 0.0452], ["Ba", "2e", 0.7829, 0.25, 0.6626], ["Ba", "4f", 0.3595, 0.5154, 0.7912], ["Sr", "2e", 0.2153, 0.25, 0.4413], ["Au", "2e", 0.6264, 0.25, 0.9562]], "relaxed_in": "r²SCAN", "starting_structure": "a calculated one from the Alexandria database"}, "ground_state": {"method": "r²SCAN", "program": "dft", "energy_above_hull_meV_per_atom": null, "magnetic_order": "ferromagnetic"}, "notes_on_the_results": {"notes": ["The parameters are for atoms at rest. Velocities are for the γ ray of 77.3 keV. The splitting has the sign of eQVzz, for the ground level's tabulated quadrupole moment Q of +547 mb (Stone, IAEA, INDC(NDS)-0833, 2021).", "At Au the isomer shift comes out as +7.45 to +7.53 mm/s.", "At Au the calculation gives a contact hyperfine field of −29.2 to +54.9 T, counted as positive along the crystal's net spin moment.", "By Löwdin's projections in the DFT code, Au's d orbitals hold 9.70 electrons, and dxy + dx²−y² − (dxz + dyz)/2 − dz² is −0.01, with z along the axis of Vzz. These counts move charge from anions to cations, so they compare only between sites with like neighbours, and to about 0.03 electron. A positive imbalance makes Vzz more positive, but uneven p orbitals, which aren't counted, often outweigh it.", "The isomer shift is against a source in Pt, from the density at the nucleus by a straight line that is fitted to the measured shifts of 12 sites. It misses those by nearly a fifth of their range, so the shift isn't given as a value.", "The remaining notes are on the crystal's structure and ground state.", "A distortion to a lower symmetry shifts atoms by up to 0.04 Å, which is averaged out in the structure that is given.", "We don't give the energy above the hull, which is in doubt."]}, "run_times": {"this_property": ["r²SCAN single point with electric field gradients (24 atoms, 140 k-points, spin-polarised): 48 min on 16 vCPUs (Intel Xeon).", "r²SCAN single point with electric field gradients on a coarser k-mesh as a check (24 atoms, 72 k-points, spin-polarised): 9.8 min on 16 vCPUs (Intel Xeon).", "r²SCAN single point, with its SCF unconverged (24 atoms, 72 k-points, spin-polarised): 13 min on 16 vCPUs (AMD EPYC).", "r²SCAN single point (24 atoms, 72 k-points, spin-polarised): 17 min on 32 vCPUs (AMD EPYC).", "Together these used 28 vCPU-hours."]}}